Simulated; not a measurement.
{"formula": "BaSrMnS3", "space_group": "Pnma", "property": "band gap and magnetic moments under pressure", "method": {"name": "r²SCAN+rVV10, from cells of slightly less and more volume with the shape and atoms relaxed, at 0 K", "program": "dft", "known_error": "In our tests of r²SCAN on nine mostly stiff crystals without moments, the gap's dE/d ln V was on average 1.0 eV from the measured one and its dE/dP 7 meV per GPa, though a soft crystal's error per GPa can be many times that, and those tests say nothing of a magnet's slopes."}, "notes": ["The remaining notes are on the crystal's structure and ground state.", "Without a U, the gap in r²SCAN+rVV10 of a compound with moments on an open d shell can be several times too narrow.", "r²SCAN+rVV10 can choose the wrong magnetic order, or give one to a crystal that really has none."], "values": {"gap_slope_with_pressure_meV_per_GPa": -46.0, "gap_slope_with_log_volume_eV": 2.16, "least_direct_gap_slope_with_log_volume_eV": 2.16, "log_moment_slope_with_log_volume": 0.09, "hydrostatic_bulk_modulus_GPa": 47.0}, "structure": {"cell": {"a": 8.711, "b": 4.268, "c": 16.309}, "sites": [["Ba", "4c", 0.0788, 0.25, 0.208], ["Sr", "4c", 0.2482, 0.25, 0.9559], ["Mn", "4c", 0.1234, 0.25, 0.6298], ["S", "4c", 0.1847, 0.25, 0.7741], ["S", "4c", 0.3671, 0.25, 0.5629], ["S", "4c", 0.4999, 0.25, 0.0978]], "relaxed_in": "r²SCAN+rVV10", "starting_structure": "a calculated one from the Open Quantum Materials Database"}, "ground_state": {"method": "r²SCAN+rVV10", "program": "dft", "energy_above_hull_meV_per_atom": 29, "band_gap_eV": 2.13, "magnetic_order": "antiferromagnetic"}, "notes_on_the_results": {"notes": ["With 2% less and more volume (steps of 0.02 in ln V), and the shape and atoms relaxed, in the same magnetic order, the pressure changes by +1.00 and −0.88 GPa, which is a bulk modulus of 47.0 GPa. Each 1% of volume changes a by 0.57%, b by 0.17% and c by 0.26%.", "The r²SCAN+rVV10 gap changes by −45 meV when squeezed and by +42 meV when stretched, so dE/d ln V is 2.16 eV and dE/dP is −46.0 meV per GPa.", "The gap stays direct, so the least direct gap has nearly the same slope.", "The integral of the spin density's size, which is 0.81 μB per atom, changes by −0.18% when squeezed and by +0.17% when stretched, so d ln m/d ln V is 0.09."]}, "run_times": {"this_property": ["r²SCAN+rVV10 relaxation in a fixed cell, 9 runs (48 atoms, 36 k-points, spin-polarised): from 58 s (3 steps) to 3.8 min (4 steps) on 16 vCPUs, summing to 19 min.", "r²SCAN+rVV10 single point with band energies, 3 runs (48 atoms, 36 k-points, bands at 40 k-points, spin-polarised): 2.8 to 4.2 min each on 16 vCPUs (Intel Xeon), summing to 9.8 min.", "Together these used 7.8 vCPU-hours."]}}